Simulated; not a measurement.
{"formula": "H3PO4", "space_group": "P2_1/c", "property": "relaxed structure and ground state", "method": {"name": "LAK", "program": "VASP 6.6.1", "in_general": "The crystal is relaxed with density functional theory in VASP, a plane-wave PAW code, using LAK, a meta-GGA functional, with spin. DFT starts from a learned potential's guess (PET-MAD or PET-OMat) where that lies near the starting structure, and from the starting structure too where the guess goes far. A few collinear magnetic orders are tried wherever a moment survives, and the relaxation keeps the starting symmetry unless such an order lowers it. All this is at 0 K, for perfectly ordered crystals, without zero-point energy, spin–orbit coupling, a Hubbard U or long-range dispersion forces. VASP gives the energies, forces and stresses, and our own optimiser moves the atoms and the cell, with the stress corrected for the finite cutoff."}, "values": {"volume_Å3_per_atom": 9.58, "density_g_per_cm3": 2.12, "formation_energy_eV_per_atom": -1.622, "band_gap_eV": 6.46, "least_direct_gap_eV": 6.46, "magnetic_order": "none"}, "structure": {"cell": {"a": 5.64, "b": 4.781, "c": 11.397, "beta": 94.08}, "sites": [["H", "4e", 0.0384, 0.1414, 0.3254], ["H", "4e", 0.2279, 0.0575, 0.9689], ["H", "4e", 0.3581, 0.03, 0.6718], ["P", "4e", 0.293, 0.6923, 0.8651], ["O", "4e", 0.1869, 0.1072, 0.3768], ["O", "4e", 0.2098, 0.6712, 0.2516], ["O", "4e", 0.2228, 0.6458, 0.4764], ["O", "4e", 0.4327, 0.1619, 0.6171]], "relaxed_in": "LAK", "starting_structure": "a calculated one from the Materials Project", "before_relaxation": {"space_group": "P2_1/c", "cell": {"a": 5.748, "b": 4.732, "c": 11.495, "beta": 95.8}, "sites": [["H", "4e", 0.0158, 0.1349, 0.3232], ["H", "4e", 0.2243, 0.0757, 0.9522], ["H", "4e", 0.3652, 0.0075, 0.6711], ["P", "4e", 0.2914, 0.6886, 0.8609], ["O", "4e", 0.1715, 0.1027, 0.3732], ["O", "4e", 0.2171, 0.6781, 0.2443], ["O", "4e", 0.2274, 0.6299, 0.4655], ["O", "4e", 0.4427, 0.1413, 0.618]]}}, "notes_on_the_results": {"notes": ["Relaxed H₃PO₄: space group P2_1/c, 32 atoms in the primitive cell, 9.58 Å³ per atom, 2.12 g/cm³", "Neighbours: H1 and H3 have 1 O at 1.00 Å, and face 1 O at 1.60 Å (O–H···O 173 to 175°). H2 has 1 O at 0.98 Å, and faces 1 O at 1.92 Å (O–H···O 151°). P has 4 O (1 at 1.49, 1 at 1.55 and 2 at 1.56 Å). O1, O3 and O4 have 1 H at 0.98 to 1.00 Å and 1 P at 1.55 to 1.56 Å. O2 has 1 P at 1.49 Å.", "The strongest bonds, judged by their lengths, form separate H₃PO₄ groups, and the shortest contact between those is H–O at 1.60 Å. Between atoms other than H it is O–O at 2.60 Å.", "Formation energy: −1.622 eV per atom, from H₂ molecules, black P (space group Cmce; measured enthalpies usually start from red P or else from white P, which lies higher) and O₂ molecules.", "Magnetism: no moments survive from a start with parallel spins.", "Band gap (LAK): 6.46 eV, direct, at Γ."]}, "run_times": {"this_calculation": ["The learned potential PET-MAD, first guess at the structure, which DFT may not use (32 atoms): 15 s on 4 vCPUs (Intel Xeon).", "VASP, LAK single point (32 atoms, 18 k-points, spin-polarised, light settings): 5.9 min on 4 vCPUs (AMD EPYC).", "The learned potential PET-OMat, finite-difference Hessian to precondition DFT's relaxation, 2 runs (32 atoms): 11 s each on 4 vCPUs (Intel Xeon).", "VASP, LAK relaxation, 2 runs (32 atoms): 8.8 min (64 k-points, 3 steps) and 13 min (18 k-points, 9 steps) on 16 vCPUs (Intel Xeon).", "VASP, LAK single point with band energies (32 atoms, 32 k-points, bands at 97 k-points): 9.2 min on 16 vCPUs (Intel Xeon).", "Together these used 8.6 vCPU-hours."]}}